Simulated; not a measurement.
{"formula": "Pb5SeS4", "space_group": "C2/m", "property": "effective masses", "method": {"name": "r²SCAN+rVV10 without spin–orbit coupling or phonons, as the bare bands' conductivity masses, averaged over each edge's carriers at 300 K", "program": "The DFT code and BoltzTraP2 26.3.1", "known_error": "In our tests on two lead chalcogenides, of whose gaps spin–orbit coupling takes much, masses without it were about four times the measured ones or more."}, "notes": ["A carrier's mass is the harmonic mean over directions.", "The distance to the next band is the least at one k-point, among the states within 0.1 eV of the edge.", "Coordinates of k are in the reciprocal axes of the conventional cell.", "The remaining notes are on the crystal's structure and ground state.", "The ground state's two gaps alone don't show whether spin–orbit coupling has inverted the bands.", "Without spin–orbit coupling, the gap in r²SCAN+rVV10 of a compound of Pb, Bi or Po can be far wider than the real one, as it is in PbTe and Bi₂Te₃.", "With spin–orbit coupling a gap in r²SCAN+rVV10 is usually too narrow, unless the bands are inverted, so it needn't be nearer the real one than the gap without."], "caution": "Some of these results are doubtful; see the notes after them.", "structure": {"cell": {"a": 14.025, "b": 4.229, "c": 10.361, "beta": 119.49}, "sites": [["Pb", "2a", 0, 0, 0], ["Pb", "4i", 0.2021, 0, 0.8051], ["Pb", "4i", 0.3967, 0, 0.6044], ["Se", "2c", 0, 0, 0.5], ["S", "4i", 0.2016, 0, 0.2967], ["S", "4i", 0.4027, 0, 0.1023]], "relaxed_in": "r²SCAN+rVV10", "starting_structure": "a calculated one from the Alexandria database"}, "values": {"electron_mass_mₑ": 0.18, "electron_masses_by_direction_mₑ": {"along b": 0.19, "across that direction": 0.18}, "electron_density_of_states_mass_mₑ": 0.42, "effective_density_of_conduction_states_at_300_K_per_cm3": 6.8e+18, "conduction_bottom_at": "zone-boundary point k = (0.5, 0.5, −0.5)", "distance_to_the_next_conduction_band_eV": 1.26, "hole_mass_mₑ": 0.16, "hole_density_of_states_mass_mₑ": 0.35, "effective_density_of_valence_states_at_300_K_per_cm3": 5.3e+18, "valence_top_at": "zone-boundary point k = (1, 0, −0.5)", "distance_to_the_next_valence_band_eV": 0.63}, "ground_state": {"method": "r²SCAN+rVV10", "program": "dft", "energy_above_hull_meV_per_atom": 3, "magnetic_order": "none"}, "notes_on_the_results": {"notes": ["Spin–orbit coupling, which is left out, takes much of HSE06's gap, so the real masses may be far from these, and even several times lighter.", "The conduction band comes within 0.02 eV of its bottom at the zone-boundary point k = (1, 0, −0.5) too.", "Spin–orbit coupling may invert these bands, which would make these masses false."]}, "run_times": {"this_property": ["r²SCAN+rVV10 single point with band energies, 6 runs (10 atoms, 108 k-points): from 6 s (bands at 58 k-points) to 18 s (bands at 264 k-points) on 16 vCPUs, summing to 65 s.", "BoltzTraP2, band interpolation and Boltzmann transport (10 atoms, 2 bands, 613 irreducible k-points): 31 s on 4 vCPUs (AMD EPYC).", "Together these used 19 vCPU-minutes."]}}